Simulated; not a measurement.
{"formula": "MgNbIrCu", "space_group": "F-43m", "property": "magnetic ground state among collinear orders", "method": {"name": "r²SCAN", "program": "dft", "known_error": "On metals with no moment on V to Ni or in an f shell in our tests, it told rightly whether a magnet has a net moment or is an antiferromagnet in 4 of 7, gave moments to 7 of 18 that have no magnetic order, and made weak magnets' moments several times too large. Its competing phases and elements may have used any of our builds. Put on one zero, their energies agreed within 0.13 meV per atom in nine of ten, but about one magnetic run in fifty ended in another state."}, "notes": ["The moments are spins alone, and a site's is that within a sphere whose radius is about 0.4 of its atom's shortest bond.", "The values with spin–orbit coupling rest on a further run, with no atom moved and the spins started along c. All the others leave it out.", "The polarisation is averaged over about 0.1 eV."], "caution": "Some of these results are doubtful; see the notes after them.", "values": {"magnetic_order": "ferromagnetic", "kind_of_order_is_decided_in_this_method": false, "net_moment_μB_per_formula_unit": 0.16, "magnetisation_T": 0.032, "site_moments_μB": {"Nb": 0.07}, "spin_polarisation_at_fermi_level_percent": 8, "with_spin_orbit": {"net_spin_moment_μB_per_formula_unit": 0.0}, "without_it_on_the_same_k_points": {"net_spin_moment_μB_per_formula_unit": 0.21}, "list_of_orders": [{"order": "parallel spins", "energy_meV_per_magnetic_atom": -1.4}, {"order": "no moments", "energy_meV_per_magnetic_atom": 0}]}, "structure": {"cell": {"a": 6.244}, "sites": [["Mg", "4a", 0, 0, 0], ["Nb", "4b", 0.5, 0.5, 0.5], ["Ir", "4c", 0.25, 0.25, 0.25], ["Cu", "4d", 0.75, 0.75, 0.75]], "relaxed_in": "r²SCAN", "starting_structure": "a calculated one from the Alexandria database"}, "ground_state": {"method": "r²SCAN", "program": "dft", "energy_above_hull_meV_per_atom": 102}, "notes_on_the_results": {"notes": ["By their coarse meshes of k-points, the list's energies can be several meV off.", "The magnetic order is undecided, since the lowest states are too close to rank with confidence. The values are for one of them. DFT often gives a metal weak moments that the real one lacks, so this one's may not be real.", "This is the lowest state found from six collinear starts. The list's distances and energies, per Nb, are from rougher runs with fewer k-points, on the structure relaxed from parallel spins. With the two compared states relaxed and with the full k-points, the best other state lies 0.4 meV per Nb higher.", "Its states at the Fermi level have no value with spin–orbit coupling, since the ground state and the further runs with it and without it don't all have the same net moment, which may or may not be the coupling's doing.", "The moments vanish in a run with spin–orbit coupling, so the magnetic order that is given may exist only without it."]}}